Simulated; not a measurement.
{"formula": "Sc3Ru2", "space_group": "I4/mmm", "property": "electric field gradients and quadrupole couplings", "method": {"name": "r²SCAN", "program": "dft", "known_error": "In our tests on 74 crystals, 83 quadrupole couplings of various elements lay typically 10% from the measured ones, and within 25% four times in five, though small ones can be far off."}, "notes": ["The gradients are for atoms at rest. Vzz is the tensor's principal value of largest size. A coupling is the size of eQVzz/h, for the isotope's tabulated quadrupole moment Q (Stone, IAEA, INDC(NDS)-0833, 2021). A site's number counts its element's sites in the structure's order."], "caution": "Some of these results are doubtful; see the notes after them.", "structure": {"cell": {"a": 3.239, "c": 17.466}, "sites": [["Sc", "2a", 0, 0, 0], ["Sc", "4e", 0, 0, 0.1757], ["Ru", "4e", 0, 0, 0.405]], "relaxed_in": "r²SCAN", "starting_structure": "a guess, made by putting other elements into another crystal's structure, and relaxing or resizing it with learned potentials"}, "values": {"sites": {"Sc1": {"Vzz_1e21_V_per_m2": -0.55, "asymmetry": 0.0, "Vzz_axis": "along c (towards a neighbouring Sc)", "isotope": "45Sc", "quadrupole_coupling_size_MHz": 2.93, "highest_NQR_line_MHz": 0.627}, "Sc2": {"Vzz_1e21_V_per_m2": 1.81, "asymmetry": 0.0, "Vzz_axis": "along c", "isotope": "45Sc", "quadrupole_coupling_size_MHz": 9.65, "highest_NQR_line_MHz": 2.07}, "Ru": {"Vzz_1e21_V_per_m2": 2.61, "asymmetry": 0.0, "isotope": "101Ru", "quadrupole_coupling_size_MHz": 29.0, "highest_NQR_line_MHz": 8.69}}}, "ground_state": {"method": "r²SCAN", "program": "dft", "energy_above_hull_meV_per_atom": 0, "magnetic_order": "none"}, "notes_on_the_results": {"notes": ["At Ru, a coarser mesh of k-points may change the gradient by up to a quarter, or by 0.04 × 10²¹ V/m² where it is small."]}, "run_times": {"this_property": ["r²SCAN single point with electric field gradients (5 atoms, 5,400 k-points): 9 s on 16 vCPUs (AMD EPYC).", "r²SCAN single point with electric field gradients (5 atoms, 2,048 k-points): 18 s on 4 vCPUs (AMD EPYC).", "Together these used 3.6 vCPU-minutes."]}}